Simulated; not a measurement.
{"title": "Al(CH₃)₂* → AlCH₃* + CH₃*, at two bonded surface atoms (Ga–CH₃ and As–Al(CH₃)₂) on GaAs(110)", "sort": "decomposition of an adsorbed fragment", "process": "epitaxy on GaAs from the vapour, or its doping, pretreatment or contamination", "equation": "Al(CH₃)₂* → AlCH₃* + CH₃*", "surface": "GaAs(110): unreconstructed, and the face of cleavage rather than the usual one of growth. It is clean but for the reacting site. The site is two bonded surface atoms (Ga and As), of which the first bears CH₃ and the second Al(CH₃)₂. In the equation, * marks a group on the surface.", "series": [{"series": "decomposition of an adsorbed fragment, as the reaction changes (crystal: GaAs; face: (110); cover of the other sites: none; site: two bonded surface atoms; group's atom: the anion; other atom's group: CH₃)", "what_changes": "the reaction", "here": "Al(CH₃)₂* → AlCH₃* + CH₃*, at two bonded surface atoms (Ga–CH₃ and As–Al(CH₃)₂)"}, {"series": "decomposition of an adsorbed fragment, as the crystal changes (reaction: Al(CH₃)₂* → AlCH₃* + CH₃*; face: (110); cover of the other sites: none; site: two bonded surface atoms; group's atom: the anion; other atom's group: CH₃)", "what_changes": "the crystal", "here": "GaAs, at two bonded surface atoms (Ga–CH₃ and As–Al(CH₃)₂)"}], "method": {"slab": "The slab has 5 atomic layers, and was built at the bulk's r²SCAN+rVV10 lattice constants. Its lowest layer is held, as is the underside's ending of H. The top's reconstruction and cover were chosen, and weren't tested against others. For this record DFT relaxed all but the 24 held atoms of the slab's 85 (AlGa₃₀As₃₀C₃H₂₁), in a periodic cell of 11.98 by 11.30 Å at 90° (1.35 nm²) that is 25 Å high.", "dft": "Plane-wave PAW DFT in our DFT code, with a cutoff of 510 eV (around which the plane waves fade out), a 2×2 mesh of k-points shifted from Γ by 0.5 and 0.5 of a step, Gaussian smearing of 0.02 eV and a dipole correction. Structures were converged on r²SCAN+rVV10's own forces, to 0.03 eV/Å unless a doubt says otherwise, by our optimiser, in which a learned potential only chooses the next point. Each energy is then a single point with a search for lower electronic states, magnetic ones included. The values in HSE06-D3(BJ), rev-vdW-DF2, RPBE and ωB97M-V are such single points on r²SCAN+rVV10's structures, and not those methods' own minima or saddles. RPBE has no dispersion term, so can put a state that dispersion binds, as it does a large adsorbed molecule, far too high.", "search": "Paths were searched with the potential PET-MAD (PET-MAD-S 1.6, learned from r²SCAN without spin), with D3(BJ) added. From 17 choices of reacting atoms it relaxed 102 poses with the bonds half made, tried to climb from 17 of them to saddles, and drove the bonds from 10 other starts, and found 13 paths, repeats included. The choices were of these sorts: the group's CH₃ moves to a surface Ga atom that is bonded to its site, and its Al atom bonds to a surface Ga atom that is bonded to its site; the group's CH₃ moves to a surface Ga atom that is bonded to its site, and its Al atom bonds to a surface Ga atom that is three or more bonds from its site; the group's CH₃ moves to a surface Ga atom that is bonded to its site, and its Al atom bonds to a surface As atom that is two bonds from its site; the group's CH₃ moves to a surface Ga atom that is three or more bonds from its site, and its Al atom bonds to a surface Ga atom that is bonded to its site; the group's CH₃ moves to a surface Ga atom that is three or more bonds from its site, and its Al atom bonds to a surface Ga atom that is three or more bonds from its site; the group's CH₃ moves to a surface Ga atom that is three or more bonds from its site, and its Al atom bonds to a surface As atom that is two bonds from its site; the group's CH₃ moves to a surface As atom that is two bonds from its site, and its Al atom bonds to a surface Ga atom that is bonded to its site; the group's CH₃ moves to a surface As atom that is two bonds from its site, and its Al atom bonds to a surface Ga atom that is three or more bonds from its site. 3 of the lowest paths were then tried in DFT. The record gives one that runs downhill from the gas if there is one, and otherwise the lowest, preferring those without side reactions. Each saddle has a negative curvature in DFT, and was followed down on both sides. A lower path, or another reaction altogether, may exist.", "zero_point_terms": "They are harmonic, from the vibrations of 15 atoms at and around the reacting bonds, with all the others held. Each is for r²SCAN+rVV10's own states, and needn't suit a method whose value is between others.", "warnings": "The optimiser's points go through the program's interface for dynamics, which can warn of a trajectory's energy whenever the search jumps to an unrelated structure. A real change of electronic state at a given structure shows against its single point, and is then listed as a doubt."}, "known_errors": ["This sort of step missed our check against measurements. Against a barrier that we estimated from the measured lifetime of SiH₃ on Si(001) and an assumed prefactor, with zero-point terms added and the lowest of our mechanisms, r²SCAN+rVV10 was 0.34 eV too low (36% of its size). On the same structures the error was 0.34 eV (37%) in HSE06-D3(BJ), 0.53 eV (56%) in rev-vdW-DF2, 0.40 eV (43%) in RPBE.", "In 94 random steps of this kind, a second search with two to four times the tries found a path more than 0.1 eV lower, or one with no barrier, in 6, where barriers averaged 1.0 eV. Six slower ones hadn't ended, and neither search can find a mechanism that wasn't among its routes.", "On our structures, mostly of non-metals, VASP's single points repeated 133 of r²SCAN+rVV10's barriers to 0.008 eV on average (1% of their mean size), and 159 reaction energies to 0.012 eV (1%). A finer k-mesh moved such values by under 0.01 eV on average (under 1%), and by 0.17 eV at most.", "Energies are electronic ones, extrapolated to no smearing, with no zero-point, thermal or entropy terms and no spin–orbit coupling. They hold for this slab and coverage, and the slab's size wasn't varied for this case."], "doubts": ["Some of these results are doubtful; see the notes after them."], "reacting_bonds": {"site_and_mechanism": "the group's CH₃ moves to a surface Ga atom that is bonded to its site, and its Al atom bonds to a surface As atom that is two bonds from its site", "bonds_to_form": ["C82–Ga4", "Al77–As1"], "bonds_to_break": ["Al77–C82"]}, "outcome": "One saddle was found on the path.", "values": [{"quantity": "barrier", "definition": "The energy of the saddle less that of the surface before the step.", "eV": {"r²SCAN+rVV10": 0.5, "HSE06-D3(BJ)": 0.5, "rev-vdW-DF2": 0.54, "RPBE": 0.56, "ωB97M-V": 0.53}, "agreement": "The slab's 4 methods with dispersion span 0.04 eV, or 8% of r²SCAN+rVV10's value.", "zero_point_term_to_add_eV": {"r²SCAN+rVV10": 0.01}}, {"quantity": "reverse barrier", "definition": "The energy of the saddle less that of the path's end.", "eV": {"r²SCAN+rVV10": 0.15, "HSE06-D3(BJ)": 0.2, "rev-vdW-DF2": 0.18, "RPBE": 0.07, "ωB97M-V": 0.12}, "agreement": "The slab's 4 methods with dispersion span 0.08 eV, or 53% of r²SCAN+rVV10's value.", "zero_point_term_to_add_eV": {"r²SCAN+rVV10": 0.0}}, {"quantity": "reaction energy", "definition": "The energy of the path's end less that of the surface before the step. It's negative where the step releases energy. The product is the minimum in which this path ends, and may not be the lowest.", "eV": {"r²SCAN+rVV10": 0.35, "HSE06-D3(BJ)": 0.3, "rev-vdW-DF2": 0.36, "RPBE": 0.49, "ωB97M-V": 0.4}, "agreement": "The slab's 4 methods with dispersion agree on the sign, and span 0.10 eV, or 29% of r²SCAN+rVV10's value. RPBE, without dispersion, has the same sign as r²SCAN+rVV10.", "zero_point_term_to_add_eV": {"r²SCAN+rVV10": 0.01}}, {"quantity": "reaction energy to the lowest product found", "definition": "The same equation's energy, to the lowest product of a separate search over sites and conformers, which a learned potential proposed and DFT relaxed. No path to that product was calculated. This case's series take this value. Its route or site, before it relaxed: the group's CH₃ moves to a surface Ga atom that is bonded to its site, and its Al atom bonds to a surface As atom that is two bonds from its site. In it As1 is bonded to Ga13, Ga6, Al77 and Ga4; Ga4 is bonded to C82, As16, As2 and As1; Al77 is bonded to C78, As2, As1 and As22; C82 is bonded to H85, H83, H84 and Ga4.", "eV": {"r²SCAN+rVV10": 0.29, "HSE06-D3(BJ)": 0.25, "rev-vdW-DF2": 0.31, "RPBE": 0.46, "ωB97M-V": 0.35}, "agreement": "The slab's 4 methods with dispersion agree on the sign, and span 0.10 eV, or 34% of r²SCAN+rVV10's value. RPBE, without dispersion, has the same sign as r²SCAN+rVV10."}], "rate_constants": {"about": "log₁₀ of rates in s⁻¹ over one saddle at one site, by harmonic transition-state theory. Each takes its method's energies, and r²SCAN+rVV10's quantum vibrations of the atoms that the zero-point terms cover, with those under 50 cm⁻¹ raised to that. The spread is that of the methods with dispersion. It isn't the whole error, since tunnelling, other paths, anharmonic motion and the other atoms' entropy are left out. None is given where a barrier is too low for the theory, or from a molecule that the method binds by under 3kT. They haven't been checked against measurements, and aren't rates of growth or etching.", "tables": [{"of": "From the surface before the step over the saddle.", "rates": [{"celsius": 400, "log10_per_second": {"r²SCAN+rVV10": 8.4, "HSE06-D3(BJ)": 8.3, "rev-vdW-DF2": 8.0, "RPBE": 7.9, "ωB97M-V": 8.2}, "spread_in_decades": 0.4}, {"celsius": 550, "log10_per_second": {"r²SCAN+rVV10": 9.0, "HSE06-D3(BJ)": 9.0, "rev-vdW-DF2": 8.8, "RPBE": 8.7, "ωB97M-V": 8.9}, "spread_in_decades": 0.2}, {"celsius": 700, "log10_per_second": {"r²SCAN+rVV10": 9.5, "HSE06-D3(BJ)": 9.5, "rev-vdW-DF2": 9.3, "RPBE": 9.2, "ωB97M-V": 9.4}, "spread_in_decades": 0.2}]}, {"of": "Backwards from the path's end over the saddle.", "rates": [{"celsius": 400, "log10_per_second": {"r²SCAN+rVV10": 10.9, "HSE06-D3(BJ)": 10.5, "rev-vdW-DF2": 10.6, "RPBE": 11.5, "ωB97M-V": 11.1}, "spread_in_decades": 0.6}, {"celsius": 550, "log10_per_second": {"r²SCAN+rVV10": 11.1, "HSE06-D3(BJ)": 10.8, "rev-vdW-DF2": 10.9, "RPBE": 11.6, "ωB97M-V": 11.3}, "spread_in_decades": 0.5}, {"celsius": 700, "log10_per_second": {"r²SCAN+rVV10": 11.2, "HSE06-D3(BJ)": 11.0, "rev-vdW-DF2": 11.0, "RPBE": 11.7, "ωB97M-V": 11.4}, "spread_in_decades": 0.4}]}]}, "notes": ["The search met a form of the surface 0.11 eV below the one that it began from, and energies count from the lower. A state that doesn't share that form may be too high by about as much."], "states": {"about": "All of these are r²SCAN+rVV10's, unless a key names another method. An atom's number is its place in the cell, and a bonded neighbour is any atom within about 1.3 times the sum of the covalent radii, which at a saddle can be a mere contact. Energies count from the surface before the step, with any arriving gas far away. An imaginary wavenumber is from DFT's curvature along a direction that the optimiser's model gave, so its size is a lower limit. A slab's gap and edges are those of the whole thin slab at its k-points, surface states and underside included, so they aren't the material's own. Those points omit Γ, so they can overstate even the slab's gap, and serve only to compare states. The dipole is the whole cell's, and is positive where its positive end is on top.", "in_order": [{"state": "the surface before the step", "is": "a minimum", "energy_eV": 0.0, "lengths_Å": {"C82–Ga4": 3.92, "Al77–As1": 2.67, "Al77–C82": 1.95}, "bonded_neighbours_Å": {"As1": "Ga4 2.41, Ga6 2.47, Ga13 2.49, Al77 2.67", "Ga4": "As16 2.34, As2 2.40, As1 2.41", "Al77": "C82 1.95, C78 1.97, As2 2.56, As1 2.67", "C82": "H85 1.09, H83 1.09, H84 1.09, Al77 1.95"}, "bader_charges_e": {"As1": -0.96, "Ga4": 0.67, "Al77": 2.27, "C82": -0.74}, "gap_eV": {"r²SCAN+rVV10": 1.79, "HSE06-D3(BJ)": 2.18}, "band_edges_from_the_vacuum_eV": {"r²SCAN+rVV10": {"highest_filled": -5.27, "lowest_empty": -3.48}, "HSE06-D3(BJ)": {"highest_filled": -5.48, "lowest_empty": -3.29}}, "dipole_e_Å": 0.03}, {"state": "the path's start", "is": "a minimum", "energy_eV": 0.0, "lengths_Å": {"C82–Ga4": 3.92, "Al77–As1": 2.67, "Al77–C82": 1.95}}, {"state": "the saddle", "is": "a saddle", "energy_eV": 0.5, "lengths_Å": {"C82–Ga4": 2.03, "Al77–As1": 2.47, "Al77–C82": 2.67}, "angles_deg": {"Al77–C82–Ga4": 66, "C82–Al77–As1": 83}, "imaginary_wavenumber_per_cm": 59, "bonded_neighbours_Å": {"As1": "Ga13 2.44, Ga6 2.47, Ga4 2.52, Al77 2.47", "Ga4": "C82 2.03, As16 2.36, As2 2.51, As1 2.52, Al77 2.62", "Al77": "C78 1.94, As2 2.45, As1 2.47, Ga4 2.62", "C82": "H85 1.09, H83 1.09, H84 1.10, Ga4 2.03"}, "bader_charges_e": {"As1": -1.16, "Ga4": 0.8, "Al77": 2.19, "C82": -0.47}, "gap_eV": {"r²SCAN+rVV10": 1.76, "HSE06-D3(BJ)": 2.16}, "dipole_e_Å": 0.22}, {"state": "the path's end", "is": "a minimum", "energy_eV": 0.35, "lengths_Å": {"C82–Ga4": 1.97, "Al77–As1": 2.5, "Al77–C82": 4.18}, "bonded_neighbours_Å": {"As1": "Ga13 2.45, Ga6 2.46, Ga4 2.49, Al77 2.50", "Ga4": "C82 1.97, As16 2.41, As2 2.49, As1 2.49", "Al77": "C78 1.96, As2 2.46, As1 2.50, As22 2.89", "C82": "H85 1.09, H83 1.09, H84 1.09, Ga4 1.97"}, "bader_charges_e": {"As1": -1.16, "Ga4": 0.93, "Al77": 2.13, "C82": -0.39}, "gap_eV": {"r²SCAN+rVV10": 1.75, "HSE06-D3(BJ)": 2.14}, "dipole_e_Å": 0.04, "other_bonds_since_the_reactants": "As22–Al77 formed"}]}, "structures": {"about": "Positions in Å of the reacting groups and the atoms that hold them, with the vacuum along +z. The slab is periodic in its plane, so two bonded atoms may be printed a cell apart. The minima and saddles are r²SCAN+rVV10's.", "the path's start": "As1 0.10 1.28 15.35; As2 3.92 1.29 15.34; Ga4 2.01 2.55 14.62; Ga6 -2.09 2.35 14.92; Ga13 0.03 -0.10 13.28; As16 2.01 4.32 13.10; As22 2.00 -1.53 13.25; Al77 2.09 0.52 16.96; C78 1.99 -1.44 17.12; C82 2.02 1.77 18.46; H83 1.12 1.60 19.07; H84 2.88 1.63 19.12; H85 2.02 2.81 18.15", "the saddle": "As1 0.11 1.29 15.21; As2 3.93 1.28 15.27; Ga4 2.03 2.90 15.04; Ga6 -2.11 2.33 14.95; Ga13 0.03 -0.12 13.22; As16 2.02 4.30 13.14; As22 2.00 -1.53 13.22; Al77 2.01 0.92 16.75; C78 1.93 0.22 18.55; C82 1.96 3.57 16.96; H83 1.05 4.17 17.06; H84 1.96 2.89 17.82; H85 2.83 4.21 17.10", "the path's end": "As1 0.13 1.29 15.24; As2 3.89 1.24 15.30; Ga4 2.03 2.90 15.24; Ga6 -2.13 2.24 14.95; Ga13 -0.01 -0.03 13.18; As16 2.02 4.21 13.22; As22 2.00 -1.45 13.28; Al77 2.00 -0.22 15.89; C78 1.93 -1.46 17.40; C82 1.94 3.82 16.98; H83 0.95 4.28 17.11; H84 2.09 3.10 17.78; H85 2.70 4.60 17.06"}, "notes_on_the_results": {"doubts": ["As relaxed, the surface differs from the surface as it was built and described: it has gained 1 As–Al bond."]}, "run_times": ["relaxations with the learned potential PET-MAD and D3(BJ) (85 atoms): 142 s on 8 vCPUs (Intel Xeon).", "search for the step's paths with the learned potential PET-MAD and D3(BJ) (85 atoms): 2,666 s on 16 vCPUs (AMD EPYC).", "r²SCAN+rVV10 relaxation in our DFT code, with the learned potential PET-MAD choosing the steps, 4 runs (85 atoms): 73 to 181 s each on 16 vCPUs (AMD EPYC, Intel Xeon).", "r²SCAN+rVV10 single point in our DFT code, with a search for lower electronic states, 7 runs (85 atoms): 116 to 284 s each on 16 vCPUs (AMD EPYC, AMD EPYC 9755, Intel Xeon, Intel Xeon 6975P-C).", "r²SCAN+rVV10 search for saddles and their ends in our DFT code, with the learned potential PET-MAD choosing the steps (85 atoms): 1,645 s on 16 vCPUs (AMD EPYC).", "rev-vdW-DF2 single point in our DFT code, with a search for lower electronic states, 2 runs (85 atoms): 124 to 165 s each on 16 vCPUs (Intel Xeon, Intel Xeon Platinum 8488C).", "RPBE single point in our DFT code, with a search for lower electronic states, 2 runs (85 atoms): 72 to 120 s each on 16 vCPUs (AMD EPYC, Intel Xeon 6975P-C).", "HSE06-D3(BJ) single point in our DFT code, with a search for lower electronic states (85 atoms): 912 s on 16 vCPUs (Intel Xeon).", "ωB97M-V single point in our DFT code, with a search for lower electronic states (85 atoms): 3,692 s on 16 vCPUs (Intel Xeon).", "rev-vdW-DF2 single points on 2 structures in our DFT code, with a search for lower electronic states (85 atoms): 202 s on 16 vCPUs (AMD EPYC).", "RPBE single points on 2 structures in our DFT code, with a search for lower electronic states (85 atoms): 308 s on 16 vCPUs (AMD EPYC).", "HSE06-D3(BJ) single points on 2 structures in our DFT code, with a search for lower electronic states (85 atoms): 54 s on one H100.", "ωB97M-V single points on 2 structures in our DFT code, with a search for lower electronic states (85 atoms): 124 s on one H100.", "r²SCAN+rVV10 force constants by finite differences in our DFT code, 3 runs (85 atoms): 1,389 to 3,172 s each on 16 vCPUs (AMD EPYC, Intel Xeon).", "search for the lowest product with the learned potential PET-MAD and D3(BJ) (85 atoms): 302 s on 16 vCPUs (AMD EPYC).", "HSE06-D3(BJ) single point in our DFT code, with a search for lower electronic states (85 atoms): 28 s on one H100.", "ωB97M-V single point in our DFT code, with a search for lower electronic states (85 atoms): 58 s on one H100."]}